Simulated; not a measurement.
{"title": "On β-ZrF₄(100), one Zr atom takes 1 acac in exchange for the surface's halide", "sort": "ligand exchange", "process": "A model of a step in thermal atomic layer etching. Materials and reagents are varied systematically, so this pair needn't be a known or workable etch.", "surface": "β-ZrF₄(100). The reacting atom is one of the top Zr atoms, chosen for its low coordination. It starts with 6 F as neighbours, of which 1 F is terminal.", "notation": "Each energy is that of its equation's right side less the left, so it's negative where energy is released. What isn't in square brackets is a gas. acac is acetylacetonate.", "series": [{"series": "On fluorides and fluorinated surfaces, a metal atom takes 1 acac in exchange for the surface's halide", "what_changes": "the surface", "here": "β-ZrF₄(100)"}, {"series": "On surfaces of ZrF₄, a metal atom takes 1 acac in exchange for the surface's halide", "what_changes": "the face or the site", "here": "β-ZrF₄(100)"}, {"series": "On β-ZrF₄(100), one Zr atom takes 1 of an anionic ligand in exchange for the surface's halide", "what_changes": "the ligand", "here": "acac"}, {"series": "On β-ZrF₄(100), one Zr atom takes one acac after another", "what_changes": "their number", "here": 1}], "method": {"slab": "The slab was cut from the crystal, at r²SCAN+rVV10's lattice, as a stoichiometric and nonpolar one whose ending the learned potential PET-MAD chose. Both its sides were relaxed in r²SCAN+rVV10 before its lowest atoms were held. For this record DFT relaxed all but the 54 held atoms of the slab's 160 (Zr₃₂F₁₂₈), in a periodic cell of 12.59 by 12.59 Å at 75° (1.54 nm²) that is 32.5 Å high.", "dft": "Plane-wave PAW DFT in our DFT code, with a cutoff of 570 eV (around which the plane waves fade out), the Γ point alone, Gaussian smearing of 0.02 eV and a dipole correction. Each gas is one molecule in a box, at the same cutoff. Structures were converged on r²SCAN+rVV10's own forces, to 0.03 eV/Å unless a doubt says otherwise, by our optimiser, in which a learned potential only chooses the next point. Each energy is then a single point with a search for lower electronic states, magnetic ones included. The values in HSE06-D3(BJ), rev-vdW-DF2, RPBE and ωB97M-V are such single points on r²SCAN+rVV10's structures, and not those methods' own minima or saddles. RPBE has no dispersion term, so can put a state that dispersion binds, as it does a large adsorbed molecule, far too high.", "search": "Each changed surface was searched with the potential PET-MAD-S 1.6, learned from r²SCAN without spin, with D3(BJ) added, in 144 to 480 relaxations from random starts, short hot dynamics, ligands placed anew and hops of anions. Only forms in which every ligand is whole and bonded to the reacting atom, and no other metal atom has moved by over 1.6 Å, were counted. Those counts include a deeper search, from new starts and with more moves of anions, for the surface without its Zr atom and 4 F. The vacancy was also searched without the limit on moves, which gained 0.1 eV at most. Molecules' shapes and spins were searched with the learned potential OrbMol-v2. DFT relaxed the lowest one or few of each, and its own lowest is given. A lower form may exist.", "crystal": "The bulk crystal is ZrF₄ in the space group C2/c, relaxed in r²SCAN+rVV10, with a 3×3×4 mesh of k-points."}, "known_errors": ["This sort missed our check against the temperatures at which chlorosilanes and TiCl₄ begin to etch fluoride powders, which tests only an order. Over 17 cases, the energy of an atom's whole removal from one flat face in r²SCAN+rVV10 put 28 of 38 like pairs (74%) in the measured order, where the mark was 75% and chance gives 50%. Those cases rest on seven slabs, and no other ligand or sort of surface was tested.", "A search with twice the effort and another seed led DFT to a form of one of the changed surfaces over 0.1 eV lower in 11 of 46 repeated cases (by up to 1.33 eV). Those repeats were made without any deeper search. On halides, slabs with 1.5 to 2.1 times the atoms changed 12 cases' energies by 0.076 eV on average (2.1% of their mean size), and by at most 0.22. VASP, on the same structures and where it found the same total moments, changed 26 cases' energies by 0.035 eV on average (1.3% of their mean size), and by at most 0.18. A finer k-mesh changed 24 cases' energies by 0.007 eV on average (0.2% of their mean size), and by at most 0.08.", "With two or more ligands on the atom, one search alone can miss a far lower form. ", "Molecules and crystals passed our check of the changes between like cases, against measured or tabulated enthalpies, which include the vibrations that these energies lack. r²SCAN+rVV10's mean errors, with their shares of the enthalpies' mean size, were 0.17 eV (5%) for 19 sublimations of halides, 0.10 eV (9%) for 13 gaseous dimers and adducts, 0.31 eV (33%) for 9 gas reactions that each exchange two to four F for Cl (half of it from InF₃ alone) and 0.33 eV (35%) for 4 reactions that form gaseous acetylacetonates. In the first two groups its values mostly lie above the enthalpies. On r²SCAN+rVV10's structures the four shares were 4, 8, 50 and 52% in HSE06-D3(BJ); 11, 10, 39 and 46% in rev-vdW-DF2; 43, 42, 41 and 53% in RPBE; 4, 5, 35 and 24% in ωB97M-V.", "Energies are electronic ones, extrapolated to no smearing, with no zero-point, thermal or entropy terms and no spin–orbit coupling. They hold for this slab and coverage, and the slab's size wasn't varied for this case.", "These are differences between minima. No barrier was calculated, nor any decomposition of the ligands, and each gas is the one written molecule, though some would condense or form larger ones."], "values": [{"quantity": "energy to take up the last ligand from its acid", "definition": "[the starting surface] + Hacac → [the surface with 1 acac on its Zr atom and 1 F fewer] + HF", "eV": {"r²SCAN+rVV10": -1.09, "HSE06-D3(BJ)": -1.1, "rev-vdW-DF2": -0.87, "RPBE": 0.03, "ωB97M-V": -1.19}, "agreement": "The 4 methods with dispersion agree on the sign, and span 0.32 eV, or 29% of r²SCAN+rVV10's value."}, {"quantity": "energy for the atom to leave with its ligands", "definition": "[the surface with 1 acac on its Zr atom and 1 F fewer] → [the surface without its Zr atom and 4 F] + ZrF₃(acac)", "eV": {"r²SCAN+rVV10": 4.32, "HSE06-D3(BJ)": 3.96, "rev-vdW-DF2": 3.32, "RPBE": 0.73, "ωB97M-V": 4.38}, "agreement": "The 4 methods with dispersion agree on the sign, and span 1.06 eV, or 25% of r²SCAN+rVV10's value. RPBE, without dispersion, has the same sign as r²SCAN+rVV10."}, {"quantity": "energy for the atom to leave as its plain halide", "definition": "[the starting surface] → [the surface without its Zr atom and 4 F] + ZrF₄", "eV": {"r²SCAN+rVV10": 3.45, "HSE06-D3(BJ)": 3.1, "rev-vdW-DF2": 2.56, "RPBE": 0.65, "ωB97M-V": 3.49}, "agreement": "The 4 methods with dispersion agree on the sign, and span 0.93 eV, or 27% of r²SCAN+rVV10's value. RPBE, without dispersion, has the same sign as r²SCAN+rVV10."}, {"quantity": "energy of the whole removal from this site", "definition": "[the starting surface] + Hacac → [the surface without its Zr atom and 4 F] + ZrF₃(acac) + HF", "eV": {"r²SCAN+rVV10": 3.22, "HSE06-D3(BJ)": 2.87, "rev-vdW-DF2": 2.44, "RPBE": 0.75, "ωB97M-V": 3.19}, "agreement": "The 4 methods with dispersion agree on the sign, and span 0.78 eV, or 24% of r²SCAN+rVV10's value. RPBE, without dispersion, has the same sign as r²SCAN+rVV10."}, {"quantity": "energy of the whole removal from the bulk crystal", "definition": "[one Zr atom's share of the bulk crystal] + Hacac → ZrF₃(acac) + HF", "eV": {"r²SCAN+rVV10": 2.36, "HSE06-D3(BJ)": 2.06, "rev-vdW-DF2": 1.77, "RPBE": 0.48, "ωB97M-V": 2.32}, "agreement": "The 4 methods with dispersion agree on the sign, and span 0.59 eV, or 25% of r²SCAN+rVV10's value. RPBE, without dispersion, has the same sign as r²SCAN+rVV10."}, {"quantity": "energy to take up the last ligand from another reagent", "definition": "[the starting surface] + Sn(acac)₂ → [the surface with 1 acac on its Zr atom and 1 F fewer] + SnF(acac)", "eV": {"r²SCAN+rVV10": -1.32, "HSE06-D3(BJ)": -1.32, "rev-vdW-DF2": -1.13, "RPBE": -0.54, "ωB97M-V": -1.33}, "agreement": "The 4 methods with dispersion agree on the sign, and span 0.20 eV, or 15% of r²SCAN+rVV10's value. RPBE, without dispersion, has the same sign as r²SCAN+rVV10."}, {"quantity": "energy of the whole removal from this site by that reagent", "definition": "[the starting surface] + Sn(acac)₂ → [the surface without its Zr atom and 4 F] + ZrF₃(acac) + SnF(acac)", "eV": {"r²SCAN+rVV10": 2.99, "HSE06-D3(BJ)": 2.64, "rev-vdW-DF2": 2.18, "RPBE": 0.19, "ωB97M-V": 3.04}, "agreement": "The 4 methods with dispersion agree on the sign, and span 0.86 eV, or 29% of r²SCAN+rVV10's value. RPBE, without dispersion, has the same sign as r²SCAN+rVV10."}], "states": {"about": "All of these are r²SCAN+rVV10's, unless a key names another method. An atom's number is its place in the cell, and a bonded neighbour is any atom within about 1.3 times the sum of the covalent radii. A slab's gap and edges are those of the whole thin slab at its k-points, surface states and underside included, so they aren't the material's own. Where a molecule has no bound empty level, its LUMO is a state of its box. The dipole is the whole cell's, and is positive where its positive end is on top. Numbers differ from state to state. Positions are those of the reacting atom, its ligands and their bonded neighbours, or of the atoms around a vacancy, with the vacuum along +z.", "each": [{"state": "the starting surface", "formula": "Zr₃₂F₁₂₈", "bonded_neighbours_Å": {"Zr25": "F143 1.87, F133 2.02, F110 2.03, F119 2.04, F124 2.05, F116 2.12"}, "bonds_that_tie_it_to_the_surface_Å": {"Zr25": [2.02, 2.03, 2.04, 2.05, 2.12]}, "bader_charges_e": {"Zr25": 2.88}, "gap_eV": {"r²SCAN+rVV10": 5.56, "HSE06-D3(BJ)": 7.06}, "band_edges_from_the_vacuum_eV": {"r²SCAN+rVV10": {"highest_filled": -10.82, "lowest_empty": -5.26}, "HSE06-D3(BJ)": {"highest_filled": -11.98, "lowest_empty": -4.92}}, "dipole_e_Å": 0.01, "positions_Å": "Zr25 15.18 11.83 17.91; F110 17.09 11.22 18.23; F116 15.98 12.85 16.23; F119 13.26 11.81 17.20; F124 15.23 10.32 16.52; F133 14.82 13.74 18.44; F143 14.66 11.03 19.52"}, {"state": "the surface with 1 acac on its Zr atom and 1 F fewer", "formula": "Zr₃₂C₅H₇O₂F₁₂₇", "other_starts_relaxed_by_dft_lie_higher_by_eV": [0.11, 0.11, 0.2], "bonded_neighbours_Å": {"Zr25": "O160 2.05, O166 2.06, F119 2.07, F142 2.07, F110 2.08, F116 2.11, F124 2.13"}, "bonds_that_tie_it_to_the_surface_Å": {"Zr25": [2.07, 2.07, 2.08, 2.11, 2.13]}, "ligands'_bonds_to_metal_atoms_Å": ["acac: O160–Zr25 2.05, O166–Zr25 2.06"], "rise_from_its_starting_place_Å": 0.03, "bader_charges_e": {"Zr25": 2.85, "O160": -1.22, "O166": -1.23, "sum over the ligands": -0.49}, "gap_eV": {"r²SCAN+rVV10": 3.08, "HSE06-D3(BJ)": 3.93}, "band_edges_from_the_vacuum_eV": {"r²SCAN+rVV10": {"highest_filled": -7.17, "lowest_empty": -4.09}, "HSE06-D3(BJ)": {"highest_filled": -7.66, "lowest_empty": -3.74}}, "dipole_e_Å": 1.01, "positions_Å": "Zr25 15.18 11.85 17.94; F110 17.09 11.04 18.04; F116 16.04 12.89 16.33; F119 13.23 11.66 17.27; F124 15.26 10.39 16.39; F142 14.33 13.73 18.16; O160 15.93 12.52 19.73; C161 16.45 11.86 20.71; C162 17.45 12.60 21.52; C163 16.09 10.55 21.00; C164 15.16 9.82 20.24; C165 14.72 8.46 20.65; O166 14.64 10.28 19.16; H167 18.37 12.66 20.92; H168 17.12 13.62 21.70; H169 17.68 12.09 22.46; H170 16.52 10.08 21.87; H171 13.64 8.40 20.60; H172 15.12 7.74 19.93; H173 15.08 8.19 21.64"}, {"state": "Hacac", "formula": "C₅H₈O₂", "bonded_neighbours_Å": {"H1": "O8 1.03"}, "bader_charges_e": {"H1": 0.65, "O8": -1.2}}, {"state": "HF", "formula": "HF", "bonded_neighbours_Å": {"H1": "F2 0.92"}, "bader_charges_e": {"H1": 0.72, "F2": -0.72}}, {"state": "the surface without its Zr atom and 4 F", "formula": "Zr₃₁F₁₂₄", "other_starts_relaxed_by_dft_lie_higher_by_eV": [0.0, 0.06, 0.11, 0.2], "bonded_neighbours_Å": {"F121": "Zr27 1.91", "F129": "Zr24 1.89", "F109": "Zr21 1.89", "Zr24": "F139 1.89, F129 1.89, F114 2.02, F115 2.12, F140 2.15, F120 2.17", "Zr21": "F109 1.89, F137 1.89, F138 2.05, F110 2.08, F112 2.13, F124 2.15", "Zr23": "F144 1.86, F111 2.04, F113 2.07, F116 2.07, F132 2.08, F123 2.09", "Zr26": "F89 2.03, F69 2.04, F120 2.05, F91 2.05, F67 2.09, F131 2.10, F128 2.11", "F116": "Zr23 2.07, Zr7 2.21"}, "gap_eV": {"r²SCAN+rVV10": 5.34, "HSE06-D3(BJ)": 6.87}, "dipole_e_Å": -0.05, "positions_Å": "Zr21 18.72 9.60 18.00; Zr23 11.12 11.19 16.97; Zr24 13.94 15.61 17.89; Zr26 16.74 14.57 15.05; F109 17.22 10.01 19.06; F116 12.07 10.85 15.17; F121 15.20 10.43 16.27; F129 13.27 13.93 18.42"}, {"state": "ZrF₃(acac)", "formula": "ZrC₅H₇O₂F₃", "other_starts_relaxed_by_dft_lie_higher_by_eV": [0.0], "bonded_neighbours_Å": {"Zr1": "F3 1.91, F4 1.91, F2 1.92, O11 2.10, O5 2.15"}, "bader_charges_e": {"Zr1": 2.76, "F2": -0.71, "F3": -0.7, "F4": -0.7, "O5": -1.25, "O11": -1.25}, "homo_lumo_gap_eV": {"r²SCAN+rVV10": 3.85, "HSE06-D3(BJ)": 4.67}, "positions_Å": "Zr1 7.02 9.44 8.61; F2 5.69 10.17 9.78; F3 7.22 10.89 7.39; F4 6.06 7.94 7.93; O5 8.85 8.58 7.85; C6 9.98 8.24 8.32; C7 10.96 7.68 7.35; C8 10.31 8.38 9.68; C9 9.42 8.90 10.62; C10 9.80 9.02 12.05; O11 8.23 9.29 10.33; H12 11.14 8.41 6.56; H13 10.53 6.80 6.88; H14 11.91 7.42 7.82; H15 11.29 8.07 10.01; H16 9.09 8.46 12.66; H17 9.71 10.07 12.35; H18 10.81 8.67 12.25"}, {"state": "ZrF₄", "formula": "ZrF₄", "bonded_neighbours_Å": {"Zr1": "F5 1.90, F3 1.90, F2 1.90, F4 1.90"}, "bader_charges_e": {"Zr1": 2.75, "F5": -0.69}}, {"state": "Sn(acac)₂", "formula": "SnC₁₀H₁₄O₄", "bonded_neighbours_Å": {"Sn1": "O8 2.15, O22 2.15, O2 2.26, O16 2.26"}, "bader_charges_e": {"Sn1": 1.45, "O22": -1.25}}, {"state": "SnF(acac)", "formula": "SnC₅H₇O₂F", "bonded_neighbours_Å": {"Sn1": "F2 1.96, O9 2.13, O3 2.13"}, "bader_charges_e": {"Sn1": 1.44, "F2": -0.76, "O9": -1.25}}]}, "run_times": ["r²SCAN+rVV10 relaxation in our DFT code, with the learned potential PET-MAD choosing the steps, 15 runs (155 to 173 atoms): 52 to 200 s each on 16 vCPUs (AMD EPYC).", "r²SCAN+rVV10 single point in our DFT code, with a search for lower electronic states, 15 runs (155 to 173 atoms): 105 to 321 s each on 16 vCPUs (AMD EPYC).", "search for low forms with the learned potential PET-MAD and D3(BJ), 3 runs (155 to 173 atoms): 2,360 to 3,396 s each on 16 vCPUs (Intel Xeon).", "search for low forms with the learned potential PET-MAD and D3(BJ), 3 runs (155 to 160 atoms): 2,904 to 3,748 s each on 32 vCPUs (AMD EPYC).", "rev-vdW-DF2 single point in our DFT code, with a search for lower electronic states, 4 runs (155 to 173 atoms): 51 to 76 s each on 16 vCPUs (AMD EPYC).", "RPBE single point in our DFT code, with a search for lower electronic states, 4 runs (155 to 173 atoms): 42 to 59 s each on 16 vCPUs (AMD EPYC).", "HSE06-D3(BJ) single point in our DFT code, with a search for lower electronic states, 3 runs (155 to 173 atoms): 21 to 28 s each on one H200.", "ωB97M-V single point in our DFT code, with a search for lower electronic states, 2 runs (160 to 173 atoms): 59 to 75 s each on one H200.", "search for a molecule's low forms with the learned potential OrbMol-v2, 6 runs (2 to 29 atoms): 13 to 932 s each on 8 vCPUs (AMD EPYC, Intel Xeon).", "r²SCAN+rVV10 relaxation of a molecule in our DFT code, with the learned potential OrbMol-v2 choosing the steps, 7 runs (2 to 29 atoms): 12 to 823 s each on 16 vCPUs (AMD EPYC).", "r²SCAN+rVV10 single point of a molecule in our DFT code, with a search for lower electronic states, 4 runs (2 to 16 atoms): 32 to 53 s each on 8 vCPUs (AMD EPYC).", "rev-vdW-DF2 single point of a molecule in our DFT code, with a search for lower electronic states, 4 runs (2 to 16 atoms): 18 to 34 s each on 8 vCPUs (AMD EPYC).", "RPBE single point of a molecule in our DFT code, with a search for lower electronic states, 4 runs (2 to 16 atoms): 9 to 20 s each on 8 vCPUs (AMD EPYC).", "HSE06-D3(BJ) single point of a molecule in our DFT code, with a search for lower electronic states, 4 runs (5 to 29 atoms): 12 to 19 s each on one H200.", "ωB97M-V single point of a molecule in our DFT code, with a search for lower electronic states, 4 runs (5 to 29 atoms): 14 to 29 s each on one H200.", "HSE06-D3(BJ) single point of a molecule in our DFT code, with a search for lower electronic states (2 atoms): 19 s on 8 vCPUs (AMD EPYC).", "ωB97M-V single point of a molecule in our DFT code, with a search for lower electronic states (2 atoms): 66 s on 8 vCPUs (AMD EPYC).", "HSE06-D3(BJ) single point in our DFT code, with a search for lower electronic states (155 atoms): 22 s on one H100.", "ωB97M-V single point in our DFT code, with a search for lower electronic states, 2 runs (155 atoms): 62 to 63 s each on one H100.", "r²SCAN+rVV10 single point of a molecule in our DFT code, with a search for lower electronic states, 3 runs (18 to 29 atoms): 46 to 47 s each on 16 vCPUs (AMD EPYC).", "rev-vdW-DF2 single point of a molecule in our DFT code, with a search for lower electronic states, 2 runs (18 to 29 atoms): 32 to 42 s each on 16 vCPUs (AMD EPYC).", "RPBE single point of a molecule in our DFT code, with a search for lower electronic states, 2 runs (18 to 29 atoms): 17 to 20 s each on 16 vCPUs (AMD EPYC).", "HSE06-D3(BJ) single point of a molecule in our DFT code, with a search for lower electronic states (18 atoms): 13 s on one H100.", "ωB97M-V single point of a molecule in our DFT code, with a search for lower electronic states (18 atoms): 23 s on one H100.", "r²SCAN+rVV10 single point of the bulk crystal in our DFT code, with a search for lower electronic states (30 atoms): 18 s on 16 vCPUs (AMD EPYC).", "rev-vdW-DF2 single point of the bulk crystal in our DFT code, with a search for lower electronic states (30 atoms): 11 s on 16 vCPUs (AMD EPYC).", "RPBE single point of the bulk crystal in our DFT code, with a search for lower electronic states (30 atoms): 10 s on 16 vCPUs (AMD EPYC).", "HSE06-D3(BJ) single point of the bulk crystal in our DFT code, with a search for lower electronic states (30 atoms): 23 s on one H200.", "ωB97M-V single point of the bulk crystal in our DFT code, with a search for lower electronic states (30 atoms): 36 s on one H200."]}